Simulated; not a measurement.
{"formula": "MgAg4Zn4", "space_group": "I4/mmm", "property": "Bader charges", "method": {"name": "r²SCAN, with Bader's analysis of the density", "program": "our DFT code", "known_error": "In our tests on over 100 crystals, our DFT code's and VASP's mean charges of an element differed by 0.01 e in the median, and by about 0.3 e at most, in perchlorates, where our DFT code's match a calculation with all the electrons."}, "notes": ["A Bader charge is not an oxidation state: in a salt it's usually smaller, and in an alloy it also counts how the atoms share the space.", "Our own script averages the atoms' charges, and gives any maximum of the density on a bond between two like atoms of a non-metal or metalloid to those atoms.", "Electrons between the atoms, as in an electride, count as an atom's unless the density has a maximum there."], "values": {"mean_charges_e": {"Mg": 1.59, "Ag": -0.46, "Zn": 0.07}, "mean_basin_volumes_Å3": {"Mg": 5.8, "Ag": 19.6, "Zn": 14.8}}, "structure": {"cell": {"a": 8.567, "c": 3.91}, "sites": [["Mg", "2a", 0, 0, 0], ["Ag", "8h", 0.3321, 0.3321, 0], ["Zn", "8i", 0.3428, 0, 0]], "relaxed_in": "r²SCAN", "starting_structure": "a calculated one from the Alexandria database"}, "ground_state": {"method": "r²SCAN", "program": "our DFT code", "energy_above_hull_meV_per_atom": 32, "magnetic_order": "none"}, "run_times": {"this_property": ["Our DFT code, r²SCAN single point with Bader charges (9 atoms, 648 k-points): 11 s on 4 vCPUs (AMD EPYC)."]}}